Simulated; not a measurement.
{"formula": "LaTiPt2Al", "space_group": "I-4m2", "property": "optical response and colour of a metal", "method": {"name": "r²SCAN", "program": "dft", "known_error": "In our tests on 21 metals, its reflectance near 633 nm missed the measured one by 4 percentage points in the median, but by 19 to 28 in copper, TiN and AuAl₂, and in an earlier test by 38 in VN."}, "notes": ["The spectrum is that of independent particles, without local fields or spin–orbit coupling. The free electrons' damping isn't calculated, but taken as 0.1 eV. The transitions between bands are smeared by 0.1 eV, and their lifetimes, which would smooth peaks and dips, are left out.", "A reflectance is a flat surface's at normal incidence, and the colour is that of its mirror reflection in daylight. They and ε are means over polarisations. The film is free-standing and has that mean ε, and the sunlight is AM1.5G. The sphere is far smaller than the wavelength, and a value for a range is a mean over photon energy.", "r²SCAN misplaces the f levels of La, so the transitions from or to them are unreliable.", "The lowest plasmon is taken as the first energy at which ε₁ rises through zero with an ε₂ under 2, or under 5 if that zero is sharp. The strongest peak of energy loss can lie far higher. Over 8 eV ε₁ often grazes zero, so the plasmon can be many eV wide, and another zero could have counted. Its energy hasn't been tested against measurement."], "values": {"unscreened_plasma_energy_of_free_electrons_eV": 3.02, "least_unscreened_plasma_energy_over_polarisations_eV": 1.69, "polarisation_of_plasmon_and_onset": "across c", "lowest_plasmon_eV": 13.58, "interband_onset_eV": null, "reflectance_percent": {"450 nm": 53, "550 nm": 53, "633 nm": 53, "650 nm": 52}, "permittivity_at_633_nm": {"ε1": 1.6, "ε2": 21}, "interband_ε2": {"0.5 eV": 61, "0.75 eV": 61, "1 eV": 35, "1.25 eV": 24, "1.5 eV": 23, "2 eV": 21, "3 eV": 9.9, "5 eV": 9.9}, "colour_CIELAB": {"L*": 78, "a*": 1, "b*": 0, "C*": 1}, "sunlight_absorbed_by_an_opaque_piece_percent": 43, "daylight_through_a_10_nm_film_percent": 24, "width_of_hyperbolic_range_eV": 0.0, "absorption_of_a_small_sphere_in_water_um2_per_um3": {"400 to 700 nm": 18, "700 to 1350 nm": 6.0}, "mean_interband_ε2_from_800_to_2500_nm": 39}, "structure": {"cell": {"a": 4.172, "c": 11.534}, "sites": [["La", "2a", 0, 0, 0], ["Ti", "2c", 0, 0.5, 0.25], ["Pt", "4e", 0, 0, 0.3816], ["Al", "2d", 0, 0.5, 0.75]], "relaxed_in": "r²SCAN", "starting_structure": "a calculated one from the Alexandria database"}, "ground_state": {"method": "r²SCAN", "program": "dft", "energy_above_hull_meV_per_atom": 7, "magnetic_order": "none"}, "notes_on_the_results": {"notes": ["The free electrons' plasma energy is 3.02 eV (3.5 across c and 1.7 along c). The plasmon is given for light polarised across c, where the crystal conducts best. That polarisation's ε₁ first rises through zero at 0.63 eV, but with an ε₂ of 60 that is too damped to count as a plasmon. The lowest zero that is sharp, or has little loss, is the plasmon at 13.58 eV.", "Up to 8 eV, the mean ε₂ of the transitions between bands has a local peak of 11 at 4.8 eV. For light polarised across c, the ε₂ of the transitions between bands is already over 1 at 0.3 eV, the lowest energy that is looked at, so no onset is given. A clear window, in which it stays under 1 just above the plasmon, is looked for only where the plasmon lies under 5 eV.", "Between 0.5 and 5 eV, a small sphere of it in water absorbs with its most prominent peak at 3.16 eV, where its cross-section for each volume is 37 μm² per μm³ and ε is −0.60 + 7.8i for the polarisation that absorbs most. By 5 eV that cross-section has risen further, to 52. The sphere's plasmon needs ε₁ near −3.5 and a small ε₂.", "From 3.45 eV to 4.14 eV, ε₁ is negative for one polarisation and positive for another, and that is the widest of several such stretches. But to count as hyperbolic it has to be larger in size than ε₂ in both, and no such range is 0.05 eV wide. Within that stretch it comes nearest at 3.93 eV, where ε is 2.8 + 9.3i across c and −2.4 + 8.1i along c."]}, "run_times": {"this_property": ["r²SCAN single point with independent-particle optics (5 atoms, 576 k-points, 89 bands, k·p interpolation between the k-points): 44 s on 4 vCPUs (AMD EPYC)."]}}